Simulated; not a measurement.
{"material": "amorphous SiO₂/largely crystalline HfO₂ with an oxide layer of 75% Y and 25% La", "family": "dipole layers between amorphous silica and largely crystalline hafnia", "design": {"dopant": "Y", "codopant": "La", "share": 25}, "added_cations_1e14_per_cm2": {"La": 1.81, "Y": 5.44}, "method": "Learned potentials made this structure. NEP89 quenched the two films, and PET-MAD relaxed them, and then, with every mass set to 25 u, melted the middle of the stack at 5000 K, held it at 3200 K for 4.5 ps, cooled it to 1400 K in 9 ps and then to 100 K, and relaxed it. r²SCAN at 500 eV (PAW, Γ point, dipole correction) then relaxed it for up to 12 steps, towards 0.12 eV/Å. Atoms tagged 0 stayed where the potentials put them, and those tagged 2 moved as one body. The undoped stacks' and crystalline oxides' values were calculated beforehand in the DFT code, with the same PAW files. A threshold shift is the vacuum step of a blank, which is the same stack with a layer of HfO₂, less this stack's.", "check_against_measurements": "This method missed its check: for six elements, differences between mean shifts were 0.32 V off, where 0.25 was allowed and predicting no change gives 0.44. That supports a large change's direction, and not its size. The other quantities are unchecked. Measured with Y alone, in other stacks: −0.14 V for 0.1 nm of its oxide, and −0.22 V for 0.7 nm (Zheng et al., IEEE Transactions on Electron Devices, 2022).", "limits": "There is no silicon channel, gate metal or fixed charge, and the layer was put at the interface by hand. The potentials have no explicit long-range electrostatics. PET-MAD's energies favour large dipoles more than r²SCAN's do, so it probably exaggerates differences between layers. The slab's free faces can set its gap. The melt's height is fixed by an assumed volume for each oxide, which the added thickness mostly repeats.", "note": "This is one small glass. Its step scatters from glass to glass by 0.6 to 1.2 V, depending on the layer, so only the mean of many is a prediction. A state's shares are as the DFT code divides it among the atoms, and another division would give other shares.", "zero_of_the_shifts": "The blank only adds HfO₂ to HfO₂, which should shift nothing, yet its vacuum step lies 0.26 ± 0.05 V from that of the stack with no layer, for an unknown cause. So the zero of these shifts is unsure by about that much, and those from the blank were mostly more negative than the measured ones.", "threshold_shift_of_all_cells_V": {"mean": -0.357, "standard_error": 0.072, "cells": 128, "mean_from_the_stack_with_no_layer": -0.092}, "r2SCAN": {"vacuum_step_hafnia_less_silica_eV": -1.552, "slab_gap_eV": 4.218, "highest_filled_state_shares": {"O": 0.95, "Si": 0.02, "Hf": 0.01, "La": 0.0, "Y": 0.02}, "lowest_empty_state_shares": {"O": 0.4, "Si": 0.0, "Hf": 0.59, "La": 0.0, "Y": 0.0}, "threshold_shift_V": -0.041, "largest_force_left_eV_per_angstrom": 0.082, "dopants": {"La": {"effective_coordination_number": 5.85, "oxygen_bond_angstrom": 2.458, "share_of_its_oxygens_on_Si": 0.0, "share_of_its_oxygens_on_Hf": 0.92}, "Y": {"effective_coordination_number": 5.24, "oxygen_bond_angstrom": 2.254, "share_of_its_oxygens_on_Si": 0.44, "share_of_its_oxygens_on_Hf": 0.52}}, "Si_O_Si_bridges": 43, "oxygens_on_one_Si": 10, "O_O_bonds": 0}, "structure_from_the_learned_potentials": {"cell_angstrom": [10.5, 10.5, 29.0], "elements": "O O O Si O Si O Si O O O Si Si O Si O Si O O Si O O O Si Si O O O Si Si O Si O Si O Si O Si O Si O O Si O Si O O O O Si O O O O O O O O O O Si O Si O Si O O O O O Si O O O O O Hf O Hf Hf Hf Hf O O O O Hf O O Hf O O Hf O O Hf O O Hf O O O Hf O O O O Hf O Hf Hf O O O Hf O Hf O Hf O Hf O O Hf O O O O O O O O O O Hf Hf O Hf O Hf O O Hf O O La O O O O La O O Y Y Y O O O Y Y O O Y", "tags": "00010110010111000001011011011100011010101001101101001010110000110101000111112111221121212222221222112111212122122211121211122221211211212212211211111111111111111111", "positions_angstrom": [[5.747, 2.725, 7.485], [1.735, 3.892, 5.516], [0.318, 4.396, 7.663], [6.197, 3.09, 8.996], [6.294, 5.914, 7.345], [3.589, 4.094, 10.618], [2.304, 4.082, 9.59], [0.259, 4.372, 6.035], [9.318, 0.576, 5.254], [7.549, 5.578, 14.708], [5.131, 6.697, 5.249], [0.538, 8.489, 11.751], [0.989, 4.895, 9.104], [1.754, 2.553, 14.147], [8.843, 1.992, 5.915], [10.344, 5.91, 5.632], [7.461, 5.685, 8.447], [9.013, 8.357, 5.894], [1.593, 8.544, 7.618], [6.786, 8.022, 10.469], [6.5, 4.325, 5.294], [3.134, 8.416, 9.798], [9.976, 9.68, 12.094], [5.953, 2.95, 5.896], [1.691, 7.964, 9.109], [8.066, 9.028, 10.48], [3.918, 0.04, 8.481], [3.113, 3.0, 11.818], [0.039, 5.369, 11.986], [4.313, 8.973, 8.792], [9.634, 3.344, 5.425], [9.035, 6.769, 6.096], [1.346, 0.962, 8.287], [2.458, 3.694, 13.208], [6.202, 2.796, 12.459], [6.416, 5.857, 5.715], [0.606, 8.544, 10.121], [2.049, 9.017, 6.136], [6.633, 1.84, 9.907], [10.226, 0.905, 8.318], [7.173, 6.6, 9.752], [4.352, 7.884, 7.588], [3.193, 3.701, 6.244], [10.47, 4.919, 10.4], [8.846, 4.631, 14.381], [0.735, 9.336, 5.278], [1.537, 6.396, 8.904], [6.066, 7.669, 11.874], [9.304, 1.963, 7.484], [6.542, 1.516, 11.524], [8.743, 6.346, 7.669], [9.842, 10.011, 7.591], [1.396, 4.819, 12.71], [4.4, 3.028, 5.331], [5.686, 8.892, 9.597], [3.531, 5.275, 6.725], [4.881, 3.692, 9.714], [4.008, 5.434, 11.389], [7.236, 1.981, 5.58], [2.794, 10.474, 6.243], [9.833, 9.723, 5.991], [7.792, 6.409, 5.141], [8.922, 10.321, 11.004], [7.994, 0.837, 11.833], [3.943, 6.858, 6.351], [9.695, 0.695, 9.846], [7.516, 4.09, 8.764], [0.024, 6.99, 12.123], [2.828, 7.73, 5.538], [3.059, 2.506, 7.366], [2.815, 0.906, 7.596], [5.382, 0.434, 11.943], [3.271, 9.504, 16.447], [5.341, 5.959, 16.162], [0.169, 5.584, 18.026], [9.244, 8.135, 20.152], [0.449, 5.608, 23.429], [4.228, 7.332, 13.944], [9.128, 4.288, 18.589], [0.394, 1.7, 19.709], [2.2, 8.272, 22.324], [7.448, 5.609, 23.429], [2.447, 5.712, 16.52], [8.688, 3.095, 14.858], [7.449, 6.861, 21.845], [6.934, 0.308, 18.056], [9.198, 8.272, 22.327], [5.67, 2.335, 20.067], [7.446, 4.137, 22.041], [5.695, 3.021, 22.331], [0.447, 9.387, 22.041], [9.197, 4.461, 23.856], [7.45, 0.356, 23.435], [7.446, 1.61, 21.853], [2.162, 2.816, 20.189], [0.448, 0.356, 23.435], [5.703, 9.709, 23.856], [2.198, 4.459, 23.858], [3.726, 7.248, 15.912], [1.711, 7.794, 15.234], [7.451, 9.39, 22.038], [5.735, 7.598, 20.213], [7.614, 6.979, 19.671], [7.679, 2.925, 18.095], [5.693, 1.653, 23.807], [7.504, 8.096, 18.051], [2.196, 6.901, 23.796], [0.453, 6.874, 19.705], [5.698, 6.904, 23.799], [3.947, 5.608, 23.427], [3.8, 1.61, 19.611], [3.945, 4.135, 22.039], [9.196, 9.708, 23.859], [9.2, 1.651, 23.807], [0.487, 6.618, 16.233], [5.945, 8.612, 15.994], [5.308, 10.306, 16.88], [2.196, 1.649, 23.81], [7.158, 6.975, 16.349], [5.696, 4.463, 23.853], [2.544, 9.213, 18.376], [2.083, 5.677, 19.872], [3.799, 7.626, 18.047], [2.196, 3.018, 22.334], [0.448, 6.86, 21.844], [3.948, 6.861, 21.843], [2.201, 9.706, 23.854], [0.748, 8.158, 17.982], [9.2, 6.902, 23.801], [9.179, 2.923, 20.192], [2.241, 8.178, 20.18], [0.448, 1.608, 21.852], [3.698, 2.595, 17.917], [9.164, 7.555, 16.066], [9.196, 3.021, 22.332], [3.963, 6.614, 19.753], [3.945, 1.61, 21.852], [5.701, 8.272, 22.324], [7.552, 5.561, 17.965], [3.95, 0.356, 23.434], [3.953, 9.388, 22.04], [9.187, 5.615, 20.053], [7.513, 1.545, 19.521], [0.448, 4.136, 22.042], [9.255, 4.793, 12.793], [9.21, 9.58, 17.498], [1.825, 0.434, 19.171], [3.635, 10.421, 13.862], [4.487, 4.978, 18.846], [9.336, 0.487, 19.375], [5.64, 3.784, 17.155], [10.219, 5.017, 15.262], [1.892, 8.879, 12.516], [0.087, 2.487, 15.612], [4.194, 8.997, 12.354], [4.65, 1.808, 13.708], [0.15, 0.353, 15.902], [0.254, 2.927, 17.99], [4.315, 10.358, 18.747], [5.311, 5.683, 13.071], [2.285, 4.297, 18.244], [5.36, 1.45, 15.809], [3.85, 4.11, 13.98], [1.754, 9.866, 14.632]]}, "structure_after_r2SCAN": {"cell_angstrom": [10.5, 10.5, 29.0], "elements": "O O O Si O Si O Si O O O Si Si O Si O Si O O Si O O O Si Si O O O Si Si O Si O Si O Si O Si O Si O O Si O Si O O O O Si O O O O O O O O O O Si O Si O Si O O O O O Si O O O O O Hf O Hf Hf Hf Hf O O O O Hf O O Hf O O Hf O O Hf O O Hf O O O Hf O O O O Hf O Hf Hf O O O Hf O Hf O Hf O Hf O O Hf O O O O O O O O O O Hf Hf O Hf O Hf O O Hf O O La O O O O La O O Y Y Y O O O Y Y O O Y", "tags": "00010110010111000001011011011100011010101001101101001010110000110101000111112111221121212222221222112111212122122211121211122221211211212212211211111111111111111111", "positions_angstrom": [[5.747, 2.725, 7.485], [1.735, 3.892, 5.516], [0.318, 4.396, 7.663], [6.224, 3.073, 8.978], [6.294, 5.914, 7.345], [3.565, 4.055, 10.526], [2.272, 3.998, 9.523], [0.259, 4.372, 6.035], [9.318, 0.576, 5.254], [7.205, 5.719, 14.244], [5.131, 6.697, 5.249], [0.515, 8.486, 11.646], [1.032, 4.91, 9.041], [1.538, 2.454, 13.888], [8.843, 1.992, 5.915], [10.344, 5.91, 5.632], [7.461, 5.685, 8.447], [9.013, 8.357, 5.894], [1.593, 8.544, 7.618], [6.778, 8.038, 10.457], [6.5, 4.325, 5.294], [3.114, 8.442, 9.774], [9.953, 9.66, 12.067], [5.953, 2.95, 5.896], [1.7, 7.924, 9.078], [8.041, 9.066, 10.458], [3.918, 0.04, 8.481], [3.07, 2.964, 11.721], [-0.051, 5.418, 11.843], [4.305, 8.976, 8.767], [9.634, 3.344, 5.425], [9.035, 6.769, 6.096], [1.346, 0.962, 8.287], [2.316, 3.64, 13.072], [6.252, 2.879, 12.25], [6.416, 5.857, 5.715], [0.507, 8.402, 10.02], [2.049, 9.017, 6.136], [6.757, 1.801, 9.793], [10.226, 0.905, 8.318], [7.172, 6.624, 9.736], [4.352, 7.884, 7.588], [3.193, 3.701, 6.244], [10.457, 5.051, 10.256], [8.523, 4.789, 13.991], [0.735, 9.336, 5.278], [1.708, 6.357, 8.825], [6.039, 7.714, 11.848], [9.304, 1.963, 7.484], [6.639, 1.56, 11.414], [8.743, 6.346, 7.669], [9.842, 10.011, 7.591], [1.23, 4.737, 12.586], [4.4, 3.028, 5.331], [5.662, 8.902, 9.594], [3.531, 5.275, 6.725], [4.881, 3.6, 9.698], [3.9, 5.422, 11.259], [7.236, 1.981, 5.58], [2.794, 10.474, 6.243], [9.833, 9.723, 5.991], [7.792, 6.409, 5.141], [8.92, 10.334, 10.985], [8.072, 0.899, 11.834], [3.943, 6.858, 6.351], [9.728, 0.688, 9.848], [7.516, 4.09, 8.764], [0.058, 7.013, 12.148], [2.828, 7.73, 5.538], [3.059, 2.506, 7.366], [2.815, 0.906, 7.596], [5.475, 0.485, 11.772], [2.903, 9.866, 15.945], [4.975, 6.234, 15.487], [-0.228, 5.928, 17.476], [8.827, 8.474, 19.547], [0.042, 5.96, 22.836], [3.831, 7.522, 13.483], [8.723, 4.624, 18.004], [0.001, 2.049, 19.143], [1.793, 8.624, 21.732], [7.041, 5.96, 22.836], [2.042, 6.066, 15.972], [8.353, 3.269, 14.488], [7.042, 7.212, 21.253], [6.561, 0.539, 17.62], [8.791, 8.623, 21.735], [5.265, 2.693, 19.456], [7.04, 4.488, 21.449], [5.288, 3.373, 21.739], [0.04, 9.739, 21.449], [8.79, 4.812, 23.264], [7.043, 0.708, 22.842], [7.039, 1.962, 21.261], [1.762, 3.182, 19.615], [0.041, 0.707, 22.843], [5.296, 10.061, 23.264], [1.791, 4.81, 23.266], [3.298, 7.588, 15.394], [1.329, 8.202, 14.747], [7.044, 9.741, 21.445], [5.331, 7.936, 19.632], [7.203, 7.298, 19.094], [7.303, 3.223, 17.511], [5.286, 2.005, 23.215], [7.069, 8.396, 17.473], [1.79, 7.252, 23.204], [0.042, 7.208, 19.125], [5.291, 7.255, 23.206], [3.54, 5.96, 22.835], [3.39, 1.954, 19.037], [3.538, 4.487, 21.446], [8.789, 10.059, 23.267], [8.793, 2.002, 23.215], [0.095, 6.983, 15.688], [5.554, 8.881, 15.433], [4.955, 10.526, 16.44], [1.789, 2.0, 23.217], [6.785, 7.267, 15.808], [5.289, 4.814, 23.261], [2.118, 9.58, 17.82], [1.683, 6.034, 19.302], [3.419, 7.993, 17.49], [1.789, 3.37, 21.741], [0.041, 7.212, 21.251], [3.542, 7.213, 21.251], [1.794, 10.058, 23.262], [0.343, 8.47, 17.411], [8.794, 7.253, 23.208], [8.785, 3.28, 19.613], [1.832, 8.53, 19.598], [0.041, 1.96, 21.259], [3.251, 2.923, 17.343], [8.75, 7.858, 15.482], [8.789, 3.372, 21.74], [3.555, 6.96, 19.174], [3.538, 1.961, 21.259], [5.294, 8.624, 21.732], [7.131, 5.871, 17.408], [3.543, 0.707, 22.842], [3.546, 9.74, 21.448], [8.776, 5.941, 19.481], [7.125, 1.881, 18.96], [0.041, 4.487, 21.449], [9.04, 4.898, 12.434], [8.807, 9.892, 16.964], [1.44, 0.789, 18.634], [3.527, 10.63, 13.5], [4.074, 5.337, 18.252], [8.959, 0.844, 18.805], [5.216, 4.067, 16.59], [9.84, 5.261, 14.882], [1.876, 9.074, 12.202], [-0.248, 2.668, 15.22], [4.126, 9.163, 12.062], [4.625, 1.932, 13.377], [-0.178, 0.582, 15.525], [-0.124, 3.269, 17.441], [3.905, 10.675, 18.25], [5.096, 5.873, 13.0], [1.879, 4.645, 17.685], [5.148, 1.709, 15.491], [3.658, 4.094, 13.899], [1.524, 10.328, 14.126]]}, "run_times": ["melt and quench of 2 cells with the learned potential PET-MAD, 64 runs (164 atoms): 2,254 to 5,238 s each on 4 vCPUs (AMD EPYC, Intel Xeon).", "r²SCAN relaxation, 128 runs (164 atoms): 128 to 759 s each on 16 vCPUs (AMD EPYC, Intel Xeon).", "HSE06 single point, 4 runs (164 atoms): 476 to 512 s each on 16 vCPUs (AMD EPYC)."]}